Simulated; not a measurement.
{"formula": "BaGa4O7", "space_group": "Pmn2_1", "property": "point defect", "of": {"defect": "interstitial O"}, "method": {"name": "r²SCAN supercell at one k-point, searched from several starting structures in PBEsol, corrected for its size, and set against HSE06's band edges", "program": "VASP 6.6.1, with our DFT code for the band edges and the permittivity, and pydefect 0.10.1 for the correction"}, "notes": ["Charges from +2 to −2 were calculated, in a supercell of 96 atoms whose images lie 10.5 Å apart. There, at one mean-value k-point, away from Γ, VASP relaxed 17 defect structures with PBEsol, and then, with r²SCAN, the best at each charge that the defect held. A relaxation stops, often at its first step in the second functional, once it is predicted to gain under 4 meV more in the first or 8 meV in the second, and that gain is counted. One that runs out of steps may have up to 50 meV left. The size correction (after Kumagai and Oba) uses a static permittivity of 10.8 to 15.2 by axis.", "The remaining notes are on the crystal's structure and ground state.", "The gap in r²SCAN is typically 20 to 30% too narrow, by our tests."], "caution": "Some of these results are doubtful; see the notes after them.", "values": {"host_band_gap_eV": 4.58, "stable_charges": [1, 0, -2], "further_charges_may_be_stable": true, "transition_levels": [{"charges": "+1/0", "above_valence_band_eV": 1.7, "below_conduction_band_eV": 2.88}, {"charges": "0/-2", "above_valence_band_eV": 2.46, "below_conduction_band_eV": 2.12}], "formation_energy_with_fermi_level_at_valence_band_top_eV": {"+1": 0.88, "0": 2.58, "-1": 5.34, "-2": 7.51}, "formation_energy_with_fermi_level_in_mid_gap_eV": 2.58, "growth_for_these_energies": {"favours_the_defect": "most", "chemical_potentials_from_elements_at_0_K_eV": {"O": -1.1}, "in_equilibrium_with": ["the phases into which the crystal would decompose, in its place", "O₂ gas at 1000 K and 1 bar"]}, "opposite_growth": {"chemical_potentials_from_elements_at_0_K_eV": {"O": -3.38}, "in_equilibrium_with": ["the phases into which the crystal would decompose, in its place", "solid Ba₂Ga₆O₁₁ from the Materials Project", "solid BaGa₁₂O₁₉ from the Materials Project", "solid GaO from our own calculations"], "adds_to_formation_energy_eV": 2.28}, "unpaired_electrons": {"+1": 1, "0": 0, "-2": 0}, "capture_of_a_carrier": {"charge_before": -1, "captures": "electron", "zero_phonon_line_eV": 2.41, "relaxation_energy_eV": 1.49, "mean_phonon_energy_meV": 55, "huang_rhys_factor": 27.2, "classical_barrier_to_nonradiative_capture_eV": 0.14, "emission_peak_if_radiative_eV": 0.92, "emission_width_at_300_K_eV": 0.76}}, "structure": {"cell": {"a": 13.109, "b": 5.237, "c": 4.985}, "sites": [["Ba", "2a", 0, 0.1772, 0], ["Ga", "4b", 0.1172, 0.6782, 0.4955], ["Ga", "4b", 0.249, 0.1871, 0.4841], ["O", "2a", 0, 0.8244, 0.3799], ["O", "4b", 0.1265, 0.7232, 0.8597], ["O", "4b", 0.1282, 0.3399, 0.4109], ["O", "4b", 0.2319, 0.8505, 0.3551]], "relaxed_in": "r²SCAN", "starting_structure": "a calculated one from the Alexandria database"}, "ground_state": {"method": "r²SCAN", "program": "our DFT code", "energy_above_hull_meV_per_atom": 37, "magnetic_order": "none"}, "notes_on_the_results": {"notes": ["Aligned by the mean electrostatic potential, HSE06's valence-band top lies 0.78 eV below r²SCAN's, and its conduction-band bottom 0.35 eV above r²SCAN's, whose gap is 3.45 eV with the supercell's settings. Unless it is said below, a deep level stays put while those edges move, so its depth changes by that edge's shift.", "The level (0/−2) takes more than one electron at once (negative U), and there the charge −1 lies 0.29 eV higher.", "At a charge of −2, it has 2 Ga at 1.92 Å and 2 Ba at 2.60 to 2.69 Å, and 2 O atoms have moved 1.0 to 1.1 Å away from it. At a charge of 0, it has 1 O at 1.54 Å. At a charge of +1, with one unpaired electron and 92% of the atoms' spin on two O, it has 1 O at 1.34 Å, and one Ga atom has moved 0.8 Å away from it. At a charge of +2, it has 1 O at 1.47 Å.", "These energies put the crystal 31 meV per atom above its competing phases of other formulas, so it is taken as level with them, which narrows the chemical potentials' range or fixes them. From its element at 0 K, whatever else that would form, it costs 1.10 eV less.", "At a charge of −1 the defect can capture an electron from the conduction-band bottom, which frees 2.41 eV. The atoms then move, by 3.9 amu^½ Å in mass-weighted distance, and give 1.49 eV to phonons, so the emission peaks at 0.92 eV. Of that relaxation, 0.40 eV is the correction for the cell's size, mostly for the ions' polarisation beyond it. The motion and its forces are only those within the cell. By the forces that set off that motion, the phonons' mean energy is 55 meV, and so the Huang–Rhys factor is 27. That makes the band 0.67 eV wide at half its height in the cold, and 0.76 eV at 300 K. The two states' parabolas cross 0.14 eV up, which is the classical barrier to capture without light. Any error in HSE06's gap passes into these energies. This capture is at the level (−1/−2), 2.17 eV above the valence-band top and 2.41 eV below the conduction-band bottom. That isn't among the levels above, since the state at a charge of −1 misses being stable by 0.29 eV where it comes nearest. In that state, with one unpaired electron and 91% of the atoms' spin on two O, it has 2 Ga at 1.95 Å, 1 O at 2.32 Å and 2 Ba at 2.73 to 2.78 Å, and 2 O atoms have moved 1.0 Å away from it. Stiff modes rule the phonons' mean energy, so the Huang–Rhys factor is a lower bound. In our tests in GaN, this method's emission peaks were 0.15 to 0.9 eV too low.", "At a charge of +2, but for the move of the valence-band top to HSE06's, holes are bound hardly more deeply than in the perfect crystal, if at all, and may lie on the host. So that charge isn't counted. Whether a charge more positive than +1 is stable isn't known, since that turns on an energy that this method can't give.", "These numbers aren't settled, and are only for information. With the Fermi level at the valence-band top, the formation energy came out at 0.86 eV at a charge of +2. Counted from the valence-band top, the runs put the level (+2/+1) at 0.02 eV.", "O₂ is taken as no richer than at 1000 K and 1 bar, and all else is at 0 K. With the Fermi level less than 0.82 eV below the conduction-band bottom its energy is below zero, so it would form until it had pushed the Fermi level back.", "Each charge's spin was chosen at a k-point that splits degenerate levels, and in PBEsol unless another came close there, so a higher one may be the true one. Only its likeliest places were calculated, so a lower one may have been missed. Only the nearest neighbours are listed, so longer bonds may be left out. HSE06 often makes so wide a gap too narrow, by a few tenths of an eV or, in the widest, by over 2 eV, so levels may lie further from one edge or both than is given, and one just inside the true gap may be missed. The edges' error also passes into the formation energies of charged states, and of those with a shallow or localised carrier.", "The remaining notes are on the crystal's structure and ground state.", "The crystal lies 37 meV per atom above another structure of this formula, one built by analogy with a form of BaFe₄O₇, in space group P6_3/m."], "on_the_method": {"known_error": "This sort of defect wasn't checked systematically, but donors' levels deeper than 0.1 eV were 0.4 eV from measured ones on average, and anion vacancies' 0.6 eV; formation energies were 0.5 eV off for Schottky and Frenkel pairs, nearly all in halides, and a like calculation of neutral oxygen vacancies was 0.8 eV off."}}, "run_times": {"this_property": ["Our DFT code, r²SCAN single point (24 atoms, 32 k-points): 17 s on 4 vCPUs (AMD EPYC).", "Our DFT code, HSE06 single point (24 atoms, 18 k-points): 84 s on 16 vCPUs (AMD EPYC).", "Our DFT code, r²SCAN single point with band energies (24 atoms, 64 k-points, bands at 4 k-points): 24 s on 4 vCPUs (AMD EPYC).", "Our DFT code, r²SCAN DFPT Γ-point phonons, permittivity and Born charges with their ground state (24 atoms, 32 k-points, further k-points of its own for the field's response): 2.0 min on 16 vCPUs (AMD EPYC).", "pydefect, finite-size charge corrections, 18 runs: 2 to 3 s each on 4 vCPUs (AMD EPYC), summing to 48 s.", "Its runs, timed or not, include those on the perfect crystal, and any on an element, but not those behind its hull of competing phases."]}}